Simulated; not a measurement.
{"formula": "Mg11Mn2O13", "space_group": "Immm", "property": "electric field gradients and quadrupole couplings", "method": {"name": "r²SCAN+U (U = 1.7 eV on Mn)", "program": "dft", "known_error": "In our tests on 74 crystals, none a known magnet or with a U, 83 quadrupole couplings lay typically 10% from the measured ones, but small ones can be far off, and in four salts with nearly degenerate d orbitals Fe's Mössbauer splittings were mostly 1.6 to 3 times too large."}, "notes": ["The gradients are for atoms at rest. Vzz is the tensor's principal value of largest size. A coupling is the size of eQVzz/h, for the isotope's tabulated quadrupole moment Q (Stone, IAEA, INDC(NDS)-0833, 2021). A site's number counts its element's sites in the structure's order.", "The gradients are those of the magnetic state, whose order, uneven filling of the orbitals or slight distortion can give a site a gradient or an asymmetry that the structure's symmetry forbids. Where it makes a site's atoms differ, the largest is given. An NQR line leaves out the hyperfine field of that order, which would split it.", "The remaining notes are on the crystal's structure and ground state.", "In our tests on oxides of divalent Mn or Ni, the gap in r²SCAN with a U was mostly too narrow, by up to 1.8 eV.", "r²SCAN+U can choose the wrong magnetic order, or give one to a crystal that really has none."], "caution": "Some of these results are doubtful; see the notes after them.", "structure": {"cell": {"a": 2.995, "b": 4.248, "c": 39.133}, "sites": [["Mg", "2a", 0, 0, 0], ["Mg", "4i", 0, 0, 0.0755], ["Mg", "4i", 0, 0, 0.2314], ["Mg", "4i", 0, 0, 0.3072], ["Mg", "4i", 0, 0, 0.3861], ["Mg", "4i", 0, 0, 0.4621], ["Mn", "4i", 0, 0, 0.1534], ["O", "2d", 0.5, 0, 0.5], ["O", "4j", 0.5, 0, 0.0377], ["O", "4j", 0.5, 0, 0.1123], ["O", "4j", 0.5, 0, 0.1946], ["O", "4j", 0.5, 0, 0.2695], ["O", "4j", 0.5, 0, 0.3467], ["O", "4j", 0.5, 0, 0.4239]], "relaxed_in": "r²SCAN+U (U = 1.7 eV on Mn)", "starting_structure": "a calculated one from the Materials Project"}, "values": {"sites": {"Mg1": {"Vzz_1e21_V_per_m2": 0.26, "asymmetry": 0.68, "isotope": "25Mg", "quadrupole_coupling_size_MHz": 1.24, "highest_NQR_line_MHz": 0.346}, "Mg2": {"Vzz_1e21_V_per_m2": 0.36, "asymmetry": 0.65, "isotope": "25Mg", "quadrupole_coupling_size_MHz": 1.74, "highest_NQR_line_MHz": 0.486}, "Mg3": {"Vzz_1e21_V_per_m2": 0.31, "asymmetry": 0.58, "isotope": "25Mg", "quadrupole_coupling_size_MHz": 1.49, "highest_NQR_line_MHz": 0.422}, "Mg4": {"Vzz_1e21_V_per_m2": 0.028, "asymmetry": 0.9, "isotope": "25Mg", "quadrupole_coupling_size_MHz": 0.134, "highest_NQR_line_MHz": 0.036}, "Mg5": {"Vzz_1e21_V_per_m2": 0.053, "asymmetry": 0.84, "isotope": "25Mg", "quadrupole_coupling_size_MHz": 0.254, "highest_NQR_line_MHz": 0.069}, "Mg6": {"Vzz_1e21_V_per_m2": 0.149, "asymmetry": 0.38, "isotope": "25Mg", "quadrupole_coupling_size_MHz": 0.718, "highest_NQR_line_MHz": 0.21}, "Mn": {"Vzz_1e21_V_per_m2": -2.28, "asymmetry": 0.86, "Vzz_axis": "along b (towards a neighbouring O)", "isotope": "55Mn", "quadrupole_coupling_size_MHz": 18.2, "highest_NQR_line_MHz": 4.93}, "O1": {"Vzz_1e21_V_per_m2": -0.088, "asymmetry": 0.76, "isotope": "17O", "quadrupole_coupling_size_MHz": 0.054, "highest_NQR_line_MHz": 0.015}, "O2": {"Vzz_1e21_V_per_m2": -0.49, "asymmetry": 0.01, "isotope": "17O", "quadrupole_coupling_size_MHz": 0.302, "highest_NQR_line_MHz": 0.091}, "O3": {"Vzz_1e21_V_per_m2": 0.53, "asymmetry": 0.18, "isotope": "17O", "quadrupole_coupling_size_MHz": 0.326, "highest_NQR_line_MHz": 0.097}, "O4": {"Vzz_1e21_V_per_m2": 0.61, "asymmetry": 0.17, "isotope": "17O", "quadrupole_coupling_size_MHz": 0.38, "highest_NQR_line_MHz": 0.113}, "O5": {"Vzz_1e21_V_per_m2": -0.074, "asymmetry": 0.79, "isotope": "17O", "quadrupole_coupling_size_MHz": 0.046, "highest_NQR_line_MHz": 0.013}, "O6": {"Vzz_1e21_V_per_m2": 1.03, "asymmetry": 0.05, "isotope": "17O", "quadrupole_coupling_size_MHz": 0.635, "highest_NQR_line_MHz": 0.19}, "O7": {"Vzz_1e21_V_per_m2": 0.19, "asymmetry": 0.93, "isotope": "17O", "quadrupole_coupling_size_MHz": 0.118, "highest_NQR_line_MHz": 0.031}}}, "ground_state": {"method": "r²SCAN+U", "program": "dft", "energy_above_hull_meV_per_atom": 13, "magnetic_order": "antiferromagnetic"}, "notes_on_the_results": {"notes": ["By Löwdin's projections, Mn's d orbitals hold 5.31 electrons, and dxy + dx²−y² − (dxz + dyz)/2 − dz² is −0.02, with z along the axis of Vzz. These counts move charge from anions to cations, so they compare only between sites with like neighbours, and to about 0.03 electron. A positive imbalance makes Vzz more positive, but uneven p orbitals, which aren't counted, often outweigh it.", "Where the asymmetry is near 1, Vzz's sign and axis say little."]}, "run_times": {"this_property": ["r²SCAN+U single point with electric field gradients (52 atoms, 108 k-points, spin-polarised): 62 s on 16 vCPUs (AMD EPYC).", "r²SCAN+U single point (52 atoms, 108 k-points, spin-polarised): 90 s on 16 vCPUs (AMD EPYC).", "Together these used 41 vCPU-minutes."]}}